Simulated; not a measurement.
{"formula": "La2Ni3CuP4", "space_group": "P-4m2", "property": "electric field gradients and quadrupole couplings", "method": {"name": "r²SCAN", "program": "our DFT code", "known_error": "In our tests on 74 crystals, 83 quadrupole couplings of various elements lay typically 10% from the measured ones, and within 25% four times in five, though small ones can be far off."}, "notes": ["The gradients are for atoms at rest. Vzz is the tensor's principal value of largest size. A coupling is the size of eQVzz/h, for the isotope's tabulated quadrupole moment Q (Stone, IAEA, INDC(NDS)-0833, 2021). A site's number counts its element's sites in the structure's order."], "caution": "Some of these results are doubtful; see the notes after them.", "values": {"sites": {"La": {"Vzz_1e21_V_per_m2": -1.07, "asymmetry": 0.01, "isotope": "139La", "quadrupole_coupling_size_MHz": 5.33, "highest_NQR_line_MHz": 1.14}, "Ni1": {"Vzz_1e21_V_per_m2": 1.27, "asymmetry": 0.0, "isotope": "61Ni", "quadrupole_coupling_size_MHz": 4.97, "highest_NQR_line_MHz": 2.48}, "Ni2": {"Vzz_1e21_V_per_m2": 0.91, "asymmetry": 0.68, "isotope": "61Ni", "quadrupole_coupling_size_MHz": 3.55, "highest_NQR_line_MHz": 1.91}, "Cu": {"Vzz_1e21_V_per_m2": 1.03, "asymmetry": 0.0, "Vzz_axis": "along c", "isotope": "63Cu", "quadrupole_coupling_size_MHz": 5.48, "highest_NQR_line_MHz": 2.74}, "P1": {"Vzz_1e21_V_per_m2": -5.55, "asymmetry": 0.0}, "P2": {"Vzz_1e21_V_per_m2": -5.67, "asymmetry": 0.0}, "P3": {"Vzz_1e21_V_per_m2": 1.58, "asymmetry": 0.62}}}, "structure": {"cell": {"a": 4.12, "c": 9.239}, "sites": [["La", "2g", 0, 0.5, 0.2525], ["Ni", "1a", 0, 0, 0], ["Ni", "2g", 0, 0.5, 0.6075], ["Cu", "1b", 0.5, 0.5, 0], ["P", "1c", 0.5, 0.5, 0.5], ["P", "1d", 0, 0, 0.5], ["P", "2g", 0, 0.5, 0.8677]], "relaxed_in": "r²SCAN", "starting_structure": "a calculated one from the Alexandria database"}, "ground_state": {"method": "r²SCAN", "program": "our DFT code", "energy_above_hull_meV_per_atom": 0, "magnetic_order": "none"}, "notes_on_the_results": {"notes": ["By Löwdin's projections, Cu's d orbitals hold 9.69 electrons, and dxy + dx²−y² − (dxz + dyz)/2 − dz² is +0.02, with z along the axis of Vzz. These counts move charge from anions to cations, so they compare only between sites with like neighbours, and to about 0.03 electron. A positive imbalance makes Vzz more positive, but uneven p orbitals, which aren't counted, often outweigh it.", "The gradient at Ni1 and Ni2 is less sure than the known error says. In our repeats of gradients over 0.3 × 10²¹ V/m² that passed our other checks, our DFT code's and VASP's sizes differed by over a quarter at 17 of 48 sites of Ni and 12 of 44 of Ir, against 4% of all others.", "At La, Ni1, Ni2, P1, P2 and P3, a coarser mesh of k-points may change the gradient by up to a quarter, or by 0.04 × 10²¹ V/m² where it is small."]}, "run_times": {"this_property": ["Our DFT code, r²SCAN single point with electric field gradients (10 atoms, 2,352 k-points): 36 s on 16 vCPUs (AMD EPYC).", "Our DFT code, r²SCAN single point with electric field gradients (10 atoms, 1,210 k-points): 65 s on 4 vCPUs (AMD EPYC).", "Our DFT code, r²SCAN single point (10 atoms, 576 k-points): 56 s on 4 vCPUs (AMD EPYC).", "Together these used 18 vCPU-minutes."]}}